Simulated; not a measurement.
{"material": "β-Al₀.₅In₀.₂₅Ga₁.₂₅O₃/β-AlIn₀.₅Ga₀.₅O₃ on β-AlIn₀.₅Ga₀.₅O₃(001)", "family": "junctions of β-Ga₂O₃'s alloys", "design": {"substrate": "beta-AlIn0.5Ga0.5O3", "face": "001", "first": "beta-Al0.5In0.25Ga1.25O3", "second": "beta-AlIn0.5Ga0.5O3"}, "junction": "β-Al₀.₅In₀.₂₅Ga₁.₂₅O₃/β-AlIn₀.₅Ga₀.₅O₃ on β-AlIn₀.₅Ga₀.₅O₃(001)", "structure": "β-gallia", "substrate": "β-AlIn₀.₅Ga₀.₅O₃", "face": "(001)", "method": {"program": "dft", "version": "0.2.0 for most permittivities and relaxations of superlattices", "settings": "PAW at 520 eV. Each layer is relaxed in r²SCAN as a strained bulk crystal. Its band edges are those of a dielectric-dependent hybrid, which is PBE0 with its share of exact exchange set once to the inverse of the layer's electronic permittivity in r²SCAN. r²SCAN adds the shifts from a finer k-mesh and from spin–orbit coupling. The potentials at the atoms of an r²SCAN superlattice line up the two layers, whose middles are held while the interfaces relax, and the barriers are the mean of its two interfaces'."}, "check_against_measurements": {"summary": "The barrier for electrons was compared with 10 measured junctions of β-(Al,Ga)₂O₃ on β-Ga₂O₃ (Bhuiyan et al., 2020, 2021 and 2023; Wakabayashi et al., 2018), each a valence offset from photoemission plus measured gaps, with up to 52% Al, which was rounded to eighths. Its mean error was 0.07 eV in a value and 0.12 eV in a change between two junctions, but nine of the ten come from one laboratory and are uncertain by 0.15 to 0.2 eV, and four are on (100), which isn't offered here since its calculated value depends by up to 0.2 eV on where the alloy's cell is cut. The barrier for holes, on which the type of alignment rests, failed its check, and the face's effect, alloys with In or more Al, other substrates and the gaps are unchecked.", "properties": {"barrier for electrons": {"bar": "met", "least_change_taken_as_resolved": "0.2 eV"}}, "failed": {"barrier for holes": "an error in a change of 0.133 eV, against a bar of 0.06 and 0.125 for predicting no change"}}, "warnings": "An alloy is one small ordered cell, the interfaces are undoped, and the atoms don't vibrate. Whether a layer could be grown, or would relax its strain, separate or take another structure, is untested.", "definitions": "The barrier for electrons is the second layer's conduction edge less the first's, and that for holes is the first's valence edge less the second's. Of the four methods, the last is the result, and the only one that the check against measurements speaks of. The substrate only sets the lattice in the plane. Strain is positive under tension, against a lattice that in an alloy is interpolated linearly between calculated ones.", "barriers_from_the_first_layer_into_the_second_eV": {"r²SCAN": {"electrons": -0.033, "holes": 0.013}, "HSE06": {"electrons": -0.077, "holes": 0.031}, "dielectric-dependent hybrid": {"electrons": -0.036, "holes": 0.128}, "that hybrid with spin–orbit coupling": {"electrons": -0.036, "holes": 0.128}}, "calculated_alignment": "between straddling and staggered, as one barrier is under 0.1 eV", "layers": [{"material": "β-Al₀.₅In₀.₂₅Ga₁.₂₅O₃", "is_an_ordered_model_of_an_alloy": true, "strains_along_the_cell_vectors_in_the_plane_percent": [0.58, 0.46], "principal_strains_in_the_plane_percent": [0.46, 0.58], "strain_along_the_growth_percent": -0.11, "mean_bonds_A": {"In–O": 2.14, "Al–O": 1.964, "Ga–O": 2.005, "Ga–O in tetrahedra": 1.85}, "electronic_permittivity_r2scan": 3.61, "share_of_exact_exchange": 0.277, "orbitals_of_the_edges_r2scan": {"valence": {"O 2p": 0.984, "Ga 3d": 0.009}, "conduction": {"O 2s": 0.292, "O 2p": 0.063, "In 5s": 0.134, "Al 3s": 0.078, "Ga 4s": 0.42, "Ga 4p": 0.007}}, "gap_eV": {"r²SCAN": 2.944, "HSE06": 4.043, "dielectric-dependent hybrid": 5.036, "that hybrid with spin–orbit coupling": 5.037}, "structure_before_relaxing_A": {"symbols": ["O", "O", "O", "O", "O", "O", "O", "O", "O", "O", "O", "O", "In", "Al", "Ga", "Al", "Ga", "Ga", "Ga", "Ga"], "cell": [[12.395, 0.0, 0.0], [0.0, 3.068, 0.0], [-1.341643, 0.0, 5.638614]], "positions": [[1.897594, 0.0, 0.620248], [8.095094, 1.534, 0.620248], [5.803118, 0.0, 1.449124], [12.000618, 1.534, 1.449124], [9.664367, 0.0, 2.464074], [3.466867, 1.534, 2.464074], [1.38899, 0.0, 3.17454], [7.58649, 1.534, 3.17454], [5.250239, 0.0, 4.18949], [-0.947261, 1.534, 4.18949], [9.155762, 0.0, 5.018366], [2.958262, 1.534, 5.018366], [7.759424, 0.0, 1.770525], [1.561924, 1.534, 1.770525], [3.293933, 0.0, 3.868089], [9.491433, 1.534, 3.868089], [11.004413, 0.0, 1.155916], [4.806913, 1.534, 1.155916], [0.048943, 0.0, 4.482698], [6.246443, 1.534, 4.482698]]}, "structure_after_relaxing_A": {"symbols": ["O", "O", "O", "O", "O", "O", "O", "O", "O", "O", "O", "O", "In", "Al", "Ga", "Al", "Ga", "Ga", "Ga", "Ga"], "cell": [[12.395, 0.0, 0.0], [0.0, 3.068, 0.0], [-1.363323, 0.0, 5.649734]], "positions": [[1.827427, -0.0, 0.664944], [8.148009, 1.534, 0.475136], [5.640346, -0.0, 1.378683], [12.079577, 1.534, 1.490195], [9.798986, -0.0, 2.590195], [3.330814, 1.534, 2.402281], [1.33771, 0.0, 3.1482], [7.688221, 1.534, 3.34867], [5.180111, 0.0, 4.110795], [-0.954232, 1.534, 4.241056], [9.318737, 0.0, 5.065479], [2.901328, 1.534, 4.957307], [7.746205, -0.0, 1.80883], [1.506386, 1.534, 1.778639], [3.225539, 0.0, 3.807877], [9.59581, 1.534, 3.970978], [11.087203, -0.0, 1.21824], [4.658691, 1.534, 1.09427], [0.033937, -0.0, 4.515516], [6.165965, 1.534, 4.430048]]}}, {"material": "β-AlIn₀.₅Ga₀.₅O₃", "is_an_ordered_model_of_an_alloy": true, "strains_along_the_cell_vectors_in_the_plane_percent": [0.0, 0.0], "principal_strains_in_the_plane_percent": [0.0, 0.0], "strain_along_the_growth_percent": 0.45, "mean_bonds_A": {"In–O": 2.138, "Al–O": 1.979, "Al–O in tetrahedra": 1.793, "Ga–O in tetrahedra": 1.835}, "electronic_permittivity_r2scan": 3.44, "share_of_exact_exchange": 0.291, "orbitals_of_the_edges_r2scan": {"valence": {"O 2p": 0.969, "Al 3p": 0.018}, "conduction": {"O 2s": 0.265, "O 2p": 0.128, "In 5s": 0.24, "In 5p": 0.02, "Al 3s": 0.104, "Al 3p": 0.01, "Ga 4s": 0.23}}, "gap_eV": {"r²SCAN": 2.924, "HSE06": 3.997, "dielectric-dependent hybrid": 5.128, "that hybrid with spin–orbit coupling": 5.13}, "structure_before_relaxing_A": {"symbols": ["O", "O", "O", "O", "O", "O", "O", "O", "O", "O", "O", "O", "In", "Al", "In", "Al", "Al", "Ga", "Al", "Ga"], "cell": [[12.395, 0.0, 0.0], [0.0, 3.068, 0.0], [-1.304735, 0.0, 5.67084]], "positions": [[1.901654, 0.0, 0.623792], [8.099154, 1.534, 0.623792], [5.812603, 0.0, 1.457406], [12.010103, 1.534, 1.457406], [9.680496, 0.0, 2.478157], [3.482996, 1.534, 2.478157], [1.409769, 0.0, 3.192683], [7.607269, 1.534, 3.192683], [5.277662, 0.0, 4.213434], [-0.919838, 1.534, 4.213434], [9.188611, 0.0, 5.047048], [2.991111, 1.534, 5.047048], [7.771013, 0.0, 1.780644], [1.573513, 1.534, 1.780644], [3.319252, 0.0, 3.890196], [9.516752, 1.534, 3.890196], [11.011979, 0.0, 1.162522], [4.814479, 1.534, 1.162522], [0.078286, 0.0, 4.508318], [6.275786, 1.534, 4.508318]]}, "structure_after_relaxing_A": {"symbols": ["O", "O", "O", "O", "O", "O", "O", "O", "O", "O", "O", "O", "In", "Al", "In", "Al", "Al", "Ga", "Al", "Ga"], "cell": [[12.395, 0.0, 0.0], [0.0, 3.068, 0.0], [-1.273808, 0.0, 5.696453]], "positions": [[1.668031, -0.0, 0.555368], [8.233712, 1.534, 0.56439], [5.716072, -0.0, 1.467347], [11.962625, 1.534, 1.429863], [9.9173, 0.0, 2.590503], [3.283123, 1.534, 2.269557], [1.203892, -0.0, 3.10595], [7.838069, 1.534, 3.426896], [5.405121, 0.0, 4.229105], [-0.841433, 1.534, 4.26659], [9.453162, 0.0, 5.141085], [2.88748, 1.534, 5.132063], [7.846238, 0.0, 1.899898], [1.398801, 1.534, 1.674781], [3.274954, -0.0, 3.796555], [9.722391, 1.534, 4.021672], [11.095834, 0.0, 1.200036], [4.746323, 1.534, 1.134022], [0.025358, -0.0, 4.496417], [6.37487, 1.534, 4.562431]]}}], "superlattice": {"thicknesses_A": {"β-Al₀.₅In₀.₂₅Ga₁.₂₅O₃": 14.1, "β-AlIn₀.₅Ga₀.₅O₃": 14.2}, "atoms_held": [1, 4, 7, 10, 13, 16, 19, 21, 23, 25, 26, 28, 31, 34, 37, 39, 41, 44, 46, 48, 51, 53, 54, 56, 58, 60, 63, 66, 69, 72, 75, 78, 80, 82, 85, 88, 91, 93, 95, 98], "structure_before_relaxing_A": {"symbols": ["O", "O", "O", "O", "O", "O", "O", "O", "O", "O", "O", "O", "O", "O", "O", "O", "O", "O", "O", "O", "O", "O", "O", "O", "O", "O", "O", "O", "O", "O", "In", "In", "In", "Al", "Al", "Al", "Ga", "Ga", "Al", "Al", "Ga", "Ga", "Ga", "Ga", "Ga", "Ga", "Ga", "Ga", "Ga", "Ga", "O", "O", "O", "O", "O", "O", "O", "O", "O", "O", "O", "O", "O", "O", "O", "O", "O", "O", "O", "O", "O", "O", "O", "O", "O", "O", "O", "O", "O", "O", "In", "In", "Al", "Al", "In", "In", "In", "Al", "Al", "Al", "Al", "Al", "Ga", "Ga", "Al", "Al", "Al", "Ga", "Ga", "Ga"], "cell": [[12.395, 0.0, 0.0], [0.0, 3.068, 0.0], [5.802172, 0.0, 28.365467]], "positions": [[1.827427, 0.0, 0.664944], [12.859104, 0.0, 6.314678], [11.495781, 0.0, 11.964412], [8.148009, 1.534, 0.475136], [6.784686, 1.534, 6.12487], [5.421363, 1.534, 11.774604], [5.640346, 0.0, 1.378683], [4.277023, 0.0, 7.028417], [2.9137, 0.0, 12.678151], [12.079577, 1.534, 1.490195], [10.716254, 1.534, 7.139929], [9.352931, 1.534, 12.789663], [9.798986, 0.0, 2.590195], [8.435663, 0.0, 8.239929], [7.07234, 0.0, 13.889663], [3.330814, 1.534, 2.402281], [1.967491, 1.534, 8.052015], [12.999168, 1.534, 13.701749], [1.33771, 0.0, 3.1482], [12.369387, 0.0, 8.797934], [7.688221, 1.534, 3.34867], [6.324898, 1.534, 8.998404], [5.180111, 0.0, 4.110795], [3.816788, 0.0, 9.760529], [11.440768, 1.534, 4.241056], [10.077445, 1.534, 9.89079], [9.318737, 0.0, 5.065479], [7.955414, 0.0, 10.715213], [2.901328, 1.534, 4.957307], [13.933005, 1.534, 10.607041], [7.746205, 0.0, 1.80883], [6.382882, 0.0, 7.458564], [5.019559, 0.0, 13.108298], [1.506386, 1.534, 1.778639], [12.538063, 1.534, 7.428373], [11.17474, 1.534, 13.078107], [3.225539, 0.0, 3.807877], [14.257216, 0.0, 9.457611], [9.59581, 1.534, 3.970978], [8.232487, 1.534, 9.620712], [11.087203, 0.0, 1.21824], [9.72388, 0.0, 6.867974], [8.360557, 0.0, 12.517708], [4.658691, 1.534, 1.09427], [3.295368, 1.534, 6.744004], [14.327045, 1.534, 12.393738], [12.428937, 0.0, 4.515516], [11.065614, 0.0, 10.16525], [6.165965, 1.534, 4.430048], [4.802642, 1.534, 10.079782], [10.017819, 0.0, 17.52793], [8.744011, 0.0, 23.224383], [4.1885, 1.534, 17.536952], [15.309692, 1.534, 23.233405], [14.06586, 0.0, 18.439909], [12.792052, 0.0, 24.136362], [7.917413, 1.534, 18.402425], [6.643605, 1.534, 24.098878], [5.872088, 0.0, 19.563065], [16.99328, 0.0, 25.259518], [11.632911, 1.534, 19.242119], [10.359103, 1.534, 24.938572], [10.827488, 0.0, 14.382059], [9.55368, 0.0, 20.078512], [8.279872, 0.0, 25.774965], [5.066665, 1.534, 14.703005], [16.187857, 1.534, 20.399458], [14.914049, 1.534, 26.095911], [15.028717, 0.0, 15.505214], [13.754909, 0.0, 21.201667], [12.481101, 0.0, 26.89812], [8.782163, 1.534, 15.542699], [7.508355, 1.534, 21.239152], [6.234547, 1.534, 26.935605], [6.681758, 0.0, 16.417194], [5.40795, 0.0, 22.113647], [16.529142, 0.0, 27.8101], [12.511076, 1.534, 16.408172], [11.237268, 1.534, 22.104625], [9.96346, 1.534, 27.801078], [16.196026, 0.0, 18.87246], [14.922218, 0.0, 24.568913], [9.748589, 1.534, 18.647343], [8.474781, 1.534, 24.343796], [12.89855, 0.0, 15.072664], [11.624742, 0.0, 20.769117], [10.350934, 0.0, 26.46557], [6.950987, 1.534, 15.297781], [5.677179, 1.534, 20.994234], [16.798371, 1.534, 26.690687], [7.050622, 0.0, 18.172598], [5.776814, 0.0, 23.869051], [13.096111, 1.534, 18.106584], [11.822303, 1.534, 23.803037], [9.648954, 0.0, 15.772526], [8.375146, 0.0, 21.468979], [7.101338, 0.0, 27.165432], [3.603466, 1.534, 15.83854], [14.724658, 1.534, 21.534993], [13.45085, 1.534, 27.231446]]}, "structure_after_relaxing_A": {"symbols": ["O", "O", "O", "O", "O", "O", "O", "O", "O", "O", "O", "O", "O", "O", "O", "O", "O", "O", "O", "O", "O", "O", "O", "O", "O", "O", "O", "O", "O", "O", "In", "In", "In", "Al", "Al", "Al", "Ga", "Ga", "Al", "Al", "Ga", "Ga", "Ga", "Ga", "Ga", "Ga", "Ga", "Ga", "Ga", "Ga", "O", "O", "O", "O", "O", "O", "O", "O", "O", "O", "O", "O", "O", "O", "O", "O", "O", "O", "O", "O", "O", "O", "O", "O", "O", "O", "O", "O", "O", "O", "In", "In", "Al", "Al", "In", "In", "In", "Al", "Al", "Al", "Al", "Al", "Ga", "Ga", "Al", "Al", "Al", "Ga", "Ga", "Ga"], "cell": [[12.395, 0.0, 0.0], [0.0, 3.068, 0.0], [5.802172, 0.0, 28.365467]], "positions": [[1.739264, 0.0, 0.583154], [12.859104, 0.0, 6.314678], [11.450017, -0.0, 11.952251], [8.254475, 1.534, 0.535506], [6.784686, 1.534, 6.12487], [5.405896, 1.534, 11.790842], [5.68183, 0.0, 1.391734], [4.277023, 0.0, 7.028417], [2.936968, -0.0, 12.730074], [12.04941, 1.534, 1.500251], [10.716254, 1.534, 7.139929], [9.317448, 1.534, 12.741132], [9.814218, -0.0, 2.610997], [8.435663, 0.0, 8.239929], [7.114885, -0.0, 13.911646], [3.304285, 1.534, 2.398653], [1.967491, 1.534, 8.052015], [12.980114, 1.534, 13.583896], [1.32598, 0.0, 3.131487], [12.369387, 0.0, 8.797934], [7.69451, 1.534, 3.367857], [6.324898, 1.534, 8.998404], [5.173123, 0.0, 4.100563], [3.816788, 0.0, 9.760529], [11.443258, 1.534, 4.261687], [10.077445, 1.534, 9.89079], [9.318737, 0.0, 5.065479], [7.933755, 0.0, 10.700859], [2.901328, 1.534, 4.957307], [13.950438, 1.534, 10.601387], [7.772557, -0.0, 1.844952], [6.382882, 0.0, 7.458564], [5.067229, -0.0, 13.14393], [1.48284, 1.534, 1.712944], [12.538063, 1.534, 7.428373], [11.115042, 1.534, 13.048865], [3.192302, -0.0, 3.803483], [14.257216, 0.0, 9.457611], [9.611305, 1.534, 3.977742], [8.232487, 1.534, 9.620712], [11.074276, 0.0, 1.205635], [9.72388, 0.0, 6.867974], [8.343077, 0.0, 12.499113], [4.681404, 1.534, 1.16846], [3.295368, 1.534, 6.744004], [14.379565, 1.534, 12.364639], [12.428937, 0.0, 4.515516], [11.057654, 0.0, 10.154261], [6.165965, 1.534, 4.430048], [4.808974, 1.534, 10.083036], [10.020247, -0.0, 17.534182], [8.744011, 0.0, 23.224383], [4.21529, 1.534, 17.546057], [15.309692, 1.534, 23.233405], [14.06586, 0.0, 18.439909], [12.793978, 0.0, 24.122383], [7.917413, 1.534, 18.402425], [6.64279, 1.534, 24.102967], [5.872088, 0.0, 19.563065], [17.000718, 0.0, 25.255106], [11.632911, 1.534, 19.242119], [10.3656, 1.534, 24.949982], [10.884578, -0.0, 14.435356], [9.55368, 0.0, 20.078512], [8.282235, -0.0, 25.77788], [5.075108, 1.534, 14.683047], [16.187857, 1.534, 20.399458], [14.917341, 1.534, 26.074383], [15.073734, 0.0, 15.523725], [13.754909, 0.0, 21.201667], [12.485157, 0.0, 26.877108], [8.788567, 1.534, 15.539277], [7.508355, 1.534, 21.239152], [6.2527, 1.534, 26.96775], [6.67435, -0.0, 16.429253], [5.40795, 0.0, 22.113647], [16.522011, 0.0, 27.75375], [12.53209, 1.534, 16.420497], [11.237268, 1.534, 22.104625], [9.919255, 1.534, 27.816153], [16.196026, 0.0, 18.87246], [14.914494, 0.0, 24.562436], [9.748589, 1.534, 18.647343], [8.478366, 1.534, 24.352902], [12.969253, 0.0, 15.107077], [11.624742, 0.0, 20.769117], [10.351118, -0.0, 26.489699], [6.944546, 1.534, 15.315797], [5.677179, 1.534, 20.994234], [16.819069, 1.534, 26.65588], [7.049319, -0.0, 18.182355], [5.776814, 0.0, 23.869051], [13.099007, 1.534, 18.120464], [11.822303, 1.534, 23.803037], [9.662995, -0.0, 15.783544], [8.375146, 0.0, 21.468979], [7.131865, -0.0, 27.194275], [3.644148, 1.534, 15.845148], [14.724658, 1.534, 21.534993], [13.455091, 1.534, 27.209737]]}}, "run_times": ["r²SCAN relaxation of a strained layer in the DFT code, 2 runs (20 atoms): 34 to 41 s each on 16 vCPUs (AMD EPYC, Intel Xeon).", "r²SCAN bands and permittivity of a strained layer in the DFT code, 2 runs (20 atoms): 86 to 92 s each on 16 vCPUs (AMD EPYC, Intel Xeon).", "r²SCAN, HSE06, dielectric-dependent hybrid and spin–orbit levels of a strained layer in the DFT code, 2 runs (20 atoms): 70 to 98 s each on 16 vCPUs (AMD EPYC, Intel Xeon).", "r²SCAN relaxation of the superlattice (100 atoms): 59 s on 16 vCPUs (AMD EPYC)."]}